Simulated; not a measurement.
{"step": "BHN(CH3)2* → BN(CH3)2* + H*", "face": "Mo(110)", "about": "Part of a network of reactions for the thermal atomic layer deposition of Mo on itself. The slab was cut from the crystal at rev-vdW-DF2's lattice (a = 3.149 Å), and is 6.7 Å thick, with its lowest 50% of atoms held. In rev-vdW-DF2's tests of this slab with Cl, CO and an adatom, a finer k-mesh than the energies' moved an energy of adsorption by up to 0.03 eV (1.5%), a wider cell (where the site was the same) by 0.02 eV (0.8%), and more held layers by 0.02 eV (0.9%), where the percentages are of those energies' mean size. ", "method": "Plane-wave PAW DFT in our DFT code. rev-vdW-DF2 made the structures and vibrations, from starts that learned potentials proposed, and r²SCAN+rVV10, optB88-vdW and RPBE are single points on those structures. optB88-vdW is close kin to rev-vdW-DF2, so their agreement shows little, and RPBE has no dispersion, so it binds large fragments too weakly. A star marks what is adsorbed. Each fragment is alone in its cell on a clean face, where a film that grows is crowded and rough. Energies are electronic, with no zero-point energy unless they say so. The slab is Mo64, with its lowest 32 atoms held, in a cell of 1.12 nm² by 25 Å, with a dipole correction. Its k-mesh is 2×2 shifted for structures and 3×3 for energies, which are extrapolated from a Gaussian smearing of 0.2 eV. Each energy had a search for lower electronic states. rev-vdW-DF2's also tested for a magnet, and the other methods have spin only where it found one. Wavenumbers are with the slab held still, so by the reduced mass the stretch of a bond to one of its atoms is too low, by up to about half where that atom is much the lighter. Reactants and products are each at their lowest found, and apart, from runs that aren't among those timed here. Atoms count as bonded within 1.22 times the sum of their covalent radii plus 0.1 Å, and hollows of different stacking aren't told apart.", "search": "The learned potential PET-MAD began 18 scans and 40 guesses with the bonds half made, and refined the lowest, which it also tried at 24 other places. Another learned potential climbed from 32 copies of the lowest tops. DFT tried 2 of the lowest paths, and a lower one may exist. Moves between sites and conformers are taken to be faster than the step. One calculator jumped between all these structures, which is the likely cause of any warning on its trajectory's energy.", "known_errors": ["Against 15 barriers of small molecules on Ru, Rh, Ir and NiAl, derived from measurements (three are those of functionals that match molecular beams, one of them RPBE), the mean absolute error was 0.41 eV (46% of the mean size) in rev-vdW-DF2, 0.50 (55%) in r²SCAN+rVV10, 0.35 (39%) in optB88-vdW and 0.16 (18%) in RPBE. On average rev-vdW-DF2 put the 7 from the gas 0.56 eV (77%) too low, the 5 splittings on the surface 0.29 eV (31%) too low and the 3 recombinations 0.28 eV (22%) too high. In rev-vdW-DF2, 29 differences between them of over 0.2 eV (0.87 on average) were 58% off, and 86% had the right sign. So rev-vdW-DF2 missed our pass mark (0.2 eV and 25%, with differences under 50% off and 85% right in sign). RPBE met it. Trends between faces are barely tested. No measured case had a halogen, a precursor or a large ligand, or was on Mo or a silicide.", "A random 162 steps were searched again on PET-MAD alone, about three times as hard and from another seed. In rev-vdW-DF2 its top was over 0.1 eV lower (about 14% of a typical barrier) in 24, and that much higher in 11. Only 10 of the lower ones were converged saddles that lead to the products, and those were at most 0.5 eV lower.", "As a test of the program alone, VASP made r²SCAN+rVV10 single points on the same structures for 1099 steps of smaller fragments without spin. Its barriers differed from our DFT code's by a mean 0.004 eV (0.6% of their mean size), and by at most 0.03."], "outcome": "The top is a saddle that was converged on DFT's forces, with a negative curvature along its mode. DFT relaxations from its two sides gave the structures before and after it. Those could stop at 0.05 eV/Å, so either may be a shelf and no true minimum.", "top_above_the_reactants_eV": {"rev-vdW-DF2": 0.33, "r²SCAN+rVV10": 0.3, "optB88-vdW": 0.36, "RPBE": 0.33, "range": "0.06 eV, 18% of their mean size (0.06 eV without RPBE)"}, "reaction_energy_eV": {"rev-vdW-DF2": -0.05, "r²SCAN+rVV10": -0.11, "optB88-vdW": -0.04, "RPBE": -0.05, "range": "0.07 eV, of values near zero (0.07 eV without RPBE)", "signs": "agree"}, "rates": {"about": "By transition-state theory, at kT/h over the highest in free energy of the top and the two sides, with no tunnelling, diffusion or count of equivalent paths. Where two fragments meet, a constant is per site, and is to be multiplied by both coverages. The adsorbate's atoms vibrate harmonically on a rigid slab, with imaginary modes and those under 50 cm⁻¹ raised to that, which understates the entropy of what is loosely bound.", "°C": [200, 300, 400], "forward": {"rev-vdW-DF2_zero_point_change_to_the_top_eV": -0.09, "rev-vdW-DF2_prefactor_over_the_top_at_300_°C_per_s": "1.0e+13", "log10_rate_constant_per_s": {"rev-vdW-DF2": [10.3, 10.9, 11.2], "r²SCAN+rVV10": [10.7, 11.1, 11.5], "optB88-vdW": [10.0, 10.6, 11.0], "RPBE": [10.3, 10.9, 11.2], "range": [0.7, 0.5, 0.5], "range_without_RPBE": [0.7, 0.5, 0.5]}}, "backward": {"rev-vdW-DF2_zero_point_change_to_the_top_eV": -0.04, "rev-vdW-DF2_prefactor_over_the_top_at_300_°C_per_s": "1.0e+13", "log10_rate_constant_per_s": {"rev-vdW-DF2": [9.3, 10.0, 10.5], "r²SCAN+rVV10": [9.0, 9.8, 10.3], "optB88-vdW": [9.1, 9.8, 10.4], "RPBE": [9.2, 9.9, 10.4], "range": [0.3, 0.2, 0.2], "range_without_RPBE": [0.3, 0.2, 0.2]}}}, "in_rev-vdW-DF2": {"apart": {"BHN(CH3)2*": "B to 3 Mo; H to 1 Mo; N to 1 Mo", "BN(CH3)2*": "B to 4 Mo; N to 1 Mo", "H*": "H to 3 Mo"}, "along_the_path": {"before": {"eV_against_the_top_on_the_structures_mesh": -0.31, "parting_B1–H2_Å": 1.29, "bonded": "B to 3 Mo; H to 1 Mo; N to 1 Mo"}, "top": {"eV_against_the_top_on_the_structures_mesh": 0.0, "parting_B1–H2_Å": 1.81, "bonded": "B to 3 Mo; H to 2 Mo; N to 1 Mo"}, "after": {"eV_against_the_top_on_the_structures_mesh": -0.23, "parting_B1–H2_Å": 2.61, "bonded": "B to 3 Mo; H to 3 Mo; N to 1 Mo"}}, "at_the_top": {"bonds_to_the_slab_Å": {"B1–Mo(s)": [2.12, 2.23, 2.54], "H2–Mo(s)": [1.86, 2.15], "N3–Mo(s)": [2.45]}, "own_bonds_Å": {"B1–N3": 1.45, "N3–C4": 1.47, "N3–C8": 1.48}, "bader_charge_e": -0.72, "bader_charges_e": {"B1": 0.34, "N3": -1.43, "C4": 0.31, "C8": 0.31}, "work_function_eV": {"clean": 4.84, "with_it": 4.14}, "d_band_centre_of_the_bonded_atoms_when_clean_eV": -0.21, "largest_move_of_a_slab_atom_Å": 0.08, "wavenumbers_cm-1": "707i 72 89 103 189 196 203 221 343 429 439 500 612 843 1010 1066 1069 1121 1123 1295 1381 1402 1412 1426 1430 1447 1452 2900 2910 2970 2980 2988 3008", "structure_Å": "B1 0.00 0.00 1.51; H2 0.42 -1.76 1.43; N3 0.78 0.80 2.44; C4 1.92 0.23 3.18; H5 2.40 -0.58 2.61; H6 1.57 -0.17 4.15; H7 2.67 1.01 3.36; C8 0.11 1.84 3.24; H9 -0.18 1.42 4.22; H10 0.80 2.68 3.39; H11 -0.78 2.19 2.72; Mo(s) -1.67 1.23 0.04; Mo(s) -0.76 -1.33 0.06; Mo(s) 1.10 1.29 0.06; Mo(s) 2.00 -1.36 0.03"}}, "run_times": ["a search for a fragment's poses with the learned potential PET-MAD (75 atoms): 367 s on 16 vCPUs (AMD EPYC).", "a search for a step's saddles with the learned potential PET-MAD (75 atoms): 688 s on 16 vCPUs (AMD EPYC).", "rev-vdW-DF2 search for a saddle and its ends in our DFT code, with the learned potential PET-MAD choosing the steps (75 atoms): 688 s on 16 vCPUs (AMD EPYC).", "rev-vdW-DF2 relaxation of a slab in our DFT code (64 atoms): 29 s on 16 vCPUs (AMD EPYC).", "rev-vdW-DF2 single point on a slab in our DFT code, with a search for lower electronic states, 3 runs (64 to 75 atoms): 20 to 391 s each on 16 vCPUs (AMD EPYC).", "r²SCAN+rVV10 single point on a slab in our DFT code, with a search for lower electronic states, 2 runs (64 to 75 atoms): 166 to 256 s each on 16 vCPUs (AMD EPYC).", "optB88-vdW single point on a slab in our DFT code, with a search for lower electronic states, 2 runs (64 to 75 atoms): 41 to 77 s each on 16 vCPUs (AMD EPYC).", "RPBE single point on a slab in our DFT code, with a search for lower electronic states, 2 runs (64 to 75 atoms): 45 to 73 s each on 16 vCPUs (AMD EPYC).", "searches for saddles and their ends with a learned potential, and not DFT (75 atoms): 16 s on one shared H100.", "rev-vdW-DF2 force constants of an adsorbate by finite differences in our DFT code, 2 runs (75 atoms): 534 to 802 s each on 16 vCPUs (AMD EPYC)."]}